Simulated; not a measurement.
{"formula": "PdAu2Te6", "space_group": "P-31m", "property": "electric field gradients and quadrupole couplings", "method": {"name": "r²SCAN+rVV10", "program": "our DFT code", "known_error": "These runs use's own PAW data, which differ from the ground state's."}, "notes": ["The gradients are for atoms at rest. Vzz is the tensor's principal value of largest size. A coupling is the size of eQVzz/h, for the isotope's tabulated quadrupole moment Q (Stone, IAEA, INDC(NDS)-0833, 2021).", "Spin–orbit coupling is left out, which can move the gradients at and beside Au and Te. In our tests it moved some heavy elements' by next to nothing, and Bi's in Bi₂Se₃ by over half."], "caution": "Some of these results are doubtful; see the notes after them.", "values": {"sites": {"Pd": {"Vzz_1e21_V_per_m2": 1.36, "asymmetry": 0.0, "isotope": "105Pd", "quadrupole_coupling_size_MHz": 21.7, "highest_NQR_line_MHz": 6.51}, "Au": {"Vzz_1e21_V_per_m2": 4.94, "asymmetry": 0.0, "Vzz_axis": "along c", "isotope": "197Au", "quadrupole_coupling_size_MHz": 65.3, "highest_NQR_line_MHz": 32.7}, "Te": {"Vzz_1e21_V_per_m2": -10.3, "asymmetry": 0.91}}}, "structure": {"cell": {"a": 7.167, "c": 5.128}, "sites": [["Pd", "1a", 0, 0, 0], ["Au", "2c", "1/3", "2/3", 0], ["Te", "6k", 0.3217, 0, 0.2818]], "relaxed_in": "r²SCAN+rVV10", "starting_structure": "a calculated one from the Alexandria database"}, "ground_state": {"method": "r²SCAN+rVV10", "program": "our DFT code", "energy_above_hull_meV_per_atom": 7, "magnetic_order": "none"}, "notes_on_the_results": {"notes": ["By Löwdin's projections in our DFT code, Au's d orbitals hold 9.59 electrons, and dxy + dx²−y² − (dxz + dyz)/2 − dz² is −0.03, with z along the axis of Vzz. These counts move charge from anions to cations, so they compare only between sites with like neighbours, and to about 0.03 electron. A positive imbalance makes Vzz more positive, but uneven p orbitals, which aren't counted, often outweigh it.", "The gradient at Pd is what is left of large parts that cancel. In our repeats of gradients over 0.3 × 10²¹ V/m² that passed our other checks, our DFT code's and VASP's sizes differed by over a quarter at 3 of 36 sites of Pd.", "The gradient at Au is less sure than the known error says. Those of linear gold(I) were 11 to 38% too small, and those of square-planar gold(III) up to 1.9 mm/s off, most of all where the measured one is near zero.", "At Pd and Te, a coarser mesh of k-points may change the gradient by up to a quarter, or by 0.04 × 10²¹ V/m² where it is small.", "Where the asymmetry is near 1, Vzz's sign and axis say little."]}, "run_times": {"this_property": ["Our DFT code, r²SCAN+rVV10 single point with electric field gradients (9 atoms, 2,304 k-points): 74 s on 4 vCPUs (Intel Xeon).", "Our DFT code, r²SCAN+rVV10 single point with electric field gradients on a coarser k-mesh as a check (9 atoms, 750 k-points): 48 s on 4 vCPUs (Intel Xeon).", "Our DFT code, r²SCAN+rVV10 single point (9 atoms, 490 k-points): 10 s on 16 vCPUs (AMD EPYC).", "Together these used 11 vCPU-minutes."]}}